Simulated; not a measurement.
{"formula": "Sc4COS2", "space_group": "P2/m", "property": "orbital make-up of the electronic states", "method": {"name": "r²SCAN, with Löwdin's projections of the states", "program": "our DFT code", "known_error": "In our tests on 61 crystals, our DFT code and VASP agreed within 0.05 eV on a centre and 1 point on a share nine times in ten, but another choice of orbitals often changes a share by 10 to 60% of itself, and typically moves a centre by 0.1 eV, or by 0.3 for an early metal's d and 0.7 for a metal's p."}, "notes": ["Our DFT code projects the states on free atoms' orbitals, made orthogonal by Löwdin's method, and our own script averages over energy, so counts and shares are approximate.", "A shell's centre is the mean energy of the middle 80% of its filled states, over all its element's atoms, and its marks are the means around their 10% and 90% points. Its count includes its share of the bonds, so a formally empty shell has one too.", "What a shell has below the lowest energy that is counted, as in the 2s bands of N, O and F, is left out, so its count can be short.", "Energies are from the Fermi level, and states are counted down to −12 eV. A shell may have gaps between its marks, so its centre is a mean and needn't be a level. Weight in a distant band can pull a mark far out, and the centre too.", "Densities of states are of both spins, and are converged to about 5%, except beside narrow peaks and in dips. Those at the Fermi level are averaged over about 0.1 eV, so beside a steep edge they take in its tail.", "The rest of the states lies in shells that aren't named, such as most elements' outer s, or in no orbital, as between the atoms. Most metals' empty p shells aren't projected on, so their neighbours' counts and shares take in part of that weight.", "The d shell of Sc is wide enough to take in part of the neighbours' states, so its weight in the filled states and at the Fermi level can be too high."], "structure": {"cell": {"a": 5.906, "b": 3.421, "c": 6.134, "beta": 108.67}, "sites": [["Sc", "2m", 0.2542, 0, 0.7906], ["Sc", "2n", 0.2297, 0.5, 0.2084], ["C", "1a", 0, 0, 0], ["O", "1e", 0.5, 0.5, 0], ["S", "1f", 0, 0.5, 0.5], ["S", "1g", 0.5, 0, 0.5]], "relaxed_in": "r²SCAN", "starting_structure": "a calculated one from the Alexandria database"}, "values": {"filled_shells": {"Sc 3d": {"electrons_per_atom": 1.7, "centre_eV": -3.47, "lower_mark_eV": -7.2, "upper_mark_eV": -0.3}, "C 2p": {"electrons_per_atom": 3.5, "centre_eV": -2.86, "lower_mark_eV": -4.1, "upper_mark_eV": -2.3}, "O 2p": {"electrons_per_atom": 5.0, "centre_eV": -6.27, "lower_mark_eV": -7.0, "upper_mark_eV": -5.2}, "S 3p": {"electrons_per_atom": 4.8, "centre_eV": -5.14, "lower_mark_eV": -6.7, "upper_mark_eV": -3.4}}, "states_at_the_fermi_level_per_eV_per_atom": 0.35, "mean_states_per_eV_per_atom_in_ranges_from_the_fermi_level": {"−1.5 to 0 eV": 0.17, "−0.3 to 0 eV": 0.35, "0 to 0.3 eV": 0.32, "0 to 1.5 eV": 0.46}, "shares_at_the_fermi_level_percent": {"Sc 3d": 87, "S 3p": 5, "C 2p": 2, "O 2p": 2, "the rest": 4}, "states_at_the_fermi_level_per_eV_per_atom_of_its_element": {"Sc 3d": 0.62, "C 2p": 0.066, "O 2p": 0.049, "S 3p": 0.064}}, "ground_state": {"method": "r²SCAN", "program": "our DFT code", "energy_above_hull_meV_per_atom": 67, "magnetic_order": "none"}, "notes_on_the_results": {"notes": ["Within 1.5 eV of the Fermi level the density of states, per eV and atom and averaged over about 0.1 eV, is highest (0.85) at the upper end of that range. Within 1.5 eV of the Fermi level it is lowest (0.009) at the lower end of that range."]}, "run_times": {"this_property": ["Our DFT code, r²SCAN single point with density of states (8 atoms, 420 k-points, 2,736-point k-mesh for the density of states): 26 s on 16 vCPUs (AMD EPYC)."]}}